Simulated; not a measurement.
{"formula": "YAl7N8", "space_group": "Cm", "property": "point defect", "of": {"defect": "Al on Y's site"}, "method": {"name": "DD-RSH-CAM supercell at one k-point, with the atoms held where r²SCAN left them after a search in PBEsol, and corrected for its size", "program": "VASP 6.6.1, with our DFT code for the band gap and the permittivities, and pydefect 0.10.1 for the correction", "known_error": "This sort of defect wasn't checked systematically, but donors' levels deeper than 0.1 eV were 0.4 eV from measured ones on average, and anion vacancies' 0.2 eV."}, "notes": ["Charges from +2 to −2 were calculated, in a supercell of 64 atoms whose images lie 9.8 Å apart. There, at one mean-value k-point, away from Γ, VASP relaxed 14 defect structures with PBEsol, and then, with r²SCAN, the best at each charge that the defect held. A relaxation stops, often at its first step in the second functional, once it is predicted to gain under 4 meV more in the first or 8 meV in the second, and that gain is counted. One that runs out of steps may have up to 50 meV left. The size correction (after Kumagai and Oba) uses a static permittivity of 8.8 to 10.2 by axis.", "An electron that might trap itself beside it wasn't sought. Places off the site weren't searched at a charge of 0, and so small an ion may lie lower at one. Only the nearest neighbours are listed, so longer bonds may be left out.", "The remaining notes are on the crystal's structure and ground state.", "The gap in r²SCAN is typically 20 to 30% too narrow, by our tests."], "caution": "Some of these results are doubtful; see the notes after them.", "values": {"host_band_gap_eV": 5.22, "stable_charges": null, "transition_levels": [{"charges": "+1/0", "above_valence_band_eV": null, "below_conduction_band_eV": null}]}, "structure": {"cell": {"a": 10.182, "b": 6.377, "c": 7.505, "beta": 132.21}, "sites": [["Y", "2a", 0, 0, 0], ["Al", "2a", 0.0957, 0, 0.6747], ["Al", "2a", 0.5066, 0, 0.017], ["Al", "2a", 0.5782, 0, 0.6701], ["Al", "4b", 0.2526, 0.2555, 0.5069], ["Al", "4b", 0.3453, 0.2474, 0.1841], ["N", "2a", 0.219, 0, 0.0078], ["N", "2a", 0.285, 0, 0.6752], ["N", "2a", 0.7011, 0, 0.0124], ["N", "2a", 0.7467, 0, 0.6391], ["N", "4b", 0.0348, 0.2706, 0.1953], ["N", "4b", 0.4445, 0.2547, 0.5126]], "relaxed_in": "r²SCAN", "starting_structure": "an ordered model of a disordered alloy, made by putting other elements into a structure from the Materials Project or the Crystallography Open Database and relaxing it with the learned potential PET-OMat"}, "ground_state": {"method": "r²SCAN", "program": "our DFT code", "energy_above_hull_meV_per_atom": 152, "magnetic_order": "none"}, "notes_on_the_results": {"notes": ["VASP then ran DD-RSH-CAM on two of the defect's structures and on the perfect cell, with the atoms held. Those are the states that were stable in r²SCAN or might become so, and the hybrid hasn't tested any other charge. The valence-band top is the perfect cell's highest level, moved by r²SCAN's step from its k-point to the true top, and the gap of 5.2 eV is DD-RSH-CAM's by our DFT code. DD-RSH-CAM's share of exact exchange falls from 100% at short range to 22% at long range, which is the inverse of the crystal's electronic permittivity, and is half way between at 0.3 Å.", "The study in r²SCAN has these doubts. A hole traps itself beside it by 0.59 eV, and in the perfect crystal by 0.49 eV, so the defect hardly binds it, and the energy and levels at a charge of +1 aren't counted. The hybrid ran only on its structures, so a level beside a charge of +1 isn't settled here either.", "As the Fermi level rises through the gap, the defect's charge seems to go from +1 to 0. (+1/0) isn't settled, and came out 1.03 eV above the valence-band top and 4.19 eV below the conduction-band bottom. No negative state was found to be stable in the gap.", "Counting from the valence-band top, the study from r²SCAN's energies, in HSE06's gap of 4.5 eV, has (+1/0) at 0.59 eV. That puts (+1/0) 3.94 eV below HSE06's conduction-band bottom. That study's energy at a charge of +1 isn't plain r²SCAN's, whose self-interaction tends to spread a carrier. The trapped hole's energy is taken from its orbital, as calculated in the same structure without that carrier. Not all of that study's levels are settled.", "At a charge of 0, it has 4 N at 1.87 to 1.90 Å, where Y had 4 N at 2.13 to 2.19 Å. At a charge of +1, with one unpaired electron and 74% of the atoms' spin on two N, it has 4 N at 1.87 to 1.91 Å, where Y had 4 N at 2.13 to 2.19 Å.", "With self-interaction taken out, the study in r²SCAN traps a hole 0.59 eV from the valence-band top, at a charge of +1. Methods can differ by half an eV or more on such a carrier, even on one structure."]}, "run_times": {"this_property": ["Our DFT code, r²SCAN DFPT permittivity and Born charges with their ground state (16 atoms, 45 k-points, 45-point k-mesh for the density and further k-points of its own for the field's response): 12 s on 16 vCPUs (AMD EPYC).", "Our DFT code, RPA@r²SCAN dielectric matrix at one q-point with its ground state (16 atoms, 3 k-points, 753 empty bands, 150 eV screening cutoff): 13 s on 16 vCPUs (AMD EPYC).", "Our DFT code, DD-RSH-CAM single point (16 atoms, 3×3×3 k-mesh): 17 s on 16 vCPUs (AMD EPYC).", "Our DFT code, DD-RSH-CAM's screened stand-in single point with band energies (16 atoms, 3×3×3 k-mesh, bands at 1 k-point): 25 s on 16 vCPUs (AMD EPYC).", "Our DFT code, r²SCAN single point (16 atoms, 45 k-points): 6 s on 4 vCPUs (AMD EPYC).", "Our DFT code, HSE06 single point with band energies (16 atoms, 3×3×3 k-mesh, bands at 1 k-point): 25 s on 16 vCPUs (AMD EPYC).", "Our DFT code, r²SCAN single point with band energies (16 atoms, 108 k-points, bands at 4 k-points): 12 s on 4 vCPUs (AMD EPYC).", "Our DFT code, r²SCAN DFPT Γ-point phonons, permittivity and Born charges with their ground state (16 atoms, 45 k-points, 45-point k-mesh for the density and further k-points of its own for the field's response): 26 s on 16 vCPUs (AMD EPYC).", "pydefect, finite-size charge corrections, 21 runs: 1 to 3 s each on 4 vCPUs (AMD EPYC), summing to 51 s.", "Its runs, timed or not, include those on the perfect crystal, and the semilocal search for the defect's structures."]}}